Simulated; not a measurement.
{"formula": "K2UAsS5", "space_group": "Cmc2_1", "property": "magnetic ground state among collinear orders", "method": {"name": "r²SCAN+rVV10", "program": "dft", "known_error": "On compounds of Ce, Yb and the actinides in our tests, it told rightly whether a magnet has a net moment or is an antiferromagnet in 29 of 41, and gave moments to 30 of 43 that have no magnetic order. Its competing phases and elements may have used any of our builds. Put on one zero, their energies agreed within 0.13 meV per atom in nine of ten, but about one magnetic run in fifty ended in another state."}, "notes": ["The moments are spins alone, and a site's is that within a sphere whose radius is about 0.4 of its atom's shortest bond.", "A label such as S1 counts that element's sites, in the structure's order.", "The values with spin–orbit coupling rest on a further run, with no atom moved and the spins started along c. All the others leave it out. A small change in an actinide's spin doesn't show that the coupling matters little.", "A partly filled 5f shell has several states in r²SCAN, and a calculation can end in one that is up to 0.1 eV per atom above the lowest, with another gap and another ranking of the magnetic orders.", "The moments on uranium are the spins alone, without the orbital moment, which opposes the spin and is usually as large or larger. The real moments on uranium, and their order, may be quite different, or they may vanish.", "r²SCAN puts the filled 5f levels of uranium too high and the empty ones too low, so the real gap may be much wider than r²SCAN's.", "With spin–orbit coupling a gap in r²SCAN+rVV10 is usually too narrow, so it needn't be nearer the real one than the gap without."], "caution": "Some of these results are doubtful; see the notes after them.", "structure": {"cell": {"a": 4.175, "b": 17.491, "c": 13.451}, "sites": [["K", "4a", 0, 0.1037, 0], ["K", "4a", 0, 0.1369, 0.3479], ["U", "4a", 0, 0.2062, 0.6305], ["As", "4a", 0, 0.4581, 0.2358], ["S", "4a", 0, 0.0612, 0.6117], ["S", "4a", 0, 0.2835, 0.008], ["S", "4a", 0, 0.3246, 0.2614], ["S", "4a", 0, 0.3438, 0.6702], ["S", "4a", 0, 0.5002, 0.386]], "relaxed_in": "r²SCAN+rVV10", "starting_structure": "a calculated one from the Alexandria database"}, "values": {"magnetic_order": "antiferromagnetic", "kind_of_order_is_decided_in_this_method": true, "net_moment_μB_per_formula_unit": 0.0, "site_moments_μB": {"U": [1.16, -1.16], "S1": [0.07, -0.07], "S4": [0.07, -0.07]}, "with_spin_orbit": {"sizes_of_spin_moments_μB": {"U": 1.04}}, "without_it_on_the_same_k_points": {"sizes_of_spin_moments_μB": {"U": 1.16}}, "list_of_orders": [{"order": "the ground state's order (spins opposed in all of the U–U pairs at 4.17 Å, half at 7.21 Å and half at 8.99 Å)", "energy_meV_per_magnetic_atom": -3.2}, {"order": "spins opposed in none of the U–U pairs at 4.17 Å, none at 7.21 Å and all at 8.99 Å", "energy_meV_per_magnetic_atom": -0.4}, {"order": "spins opposed in none of the U–U pairs at 4.17 Å, half at 7.21 Å and all at 8.99 Å", "energy_meV_per_magnetic_atom": -0.4}, {"order": "spins opposed in none of the U–U pairs at 4.17 Å, all at 7.21 Å and all at 8.99 Å", "energy_meV_per_magnetic_atom": -0.4}, {"order": "parallel spins", "energy_meV_per_magnetic_atom": 0}]}, "ground_state": {"method": "r²SCAN+rVV10", "program": "dft", "energy_above_hull_meV_per_atom": 85}, "notes_on_the_results": {"notes": ["By their coarse meshes of k-points, the list's energies can be several meV off.", "Spins are opposed in all of the U–U pairs at 4.17 Å. The spins form (110) layers 1.7 to 2.4 Å apart, two up and two down.", "This is the lowest state found from eight collinear starts. The list's distances and energies, per U, are from rougher runs with fewer k-points, on the structure relaxed from parallel spins. With the full k-points, and relaxed only where that promised a gain, this state lies 3.2 meV per U below parallel spins. Relaxing this order promised next to no gain, so its structure is the one to which the parallel start relaxed. The list leaves out further states, from −0.1 up.", "The ground state's band edges weren't searched for again with spin–orbit coupling, so its gap with that may be too wide."]}}